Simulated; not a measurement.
{"formula": "Cu2ZnSiSe4", "space_group": "I-42m", "property": "band gap", "method": {"name": "HSE06, without phonons or spin–orbit coupling, but for the values that name the coupling", "program": "dft", "known_error": "In our tests on 80 compounds of Cu or Ag, HSE06 missed the measured gap by 0.35 eV on average, and was usually too narrow."}, "values": {"band_gap_eV": 1.57, "gap_type": "direct", "valence_top_at": "Γ", "conduction_bottom_at": "Γ", "least_direct_gap_eV": 1.57, "band_gap_with_spin_orbit_eV": 1.53}, "measured": ["Measured on Cu2ZnSiSe4 (wurtz-stannite, Pmn21): band gap 2.2 eV (300 K, indirect).", "Measured on Cu2ZnSiSe4 (wurtz-stannite, Pmn21): band gap 2.2 eV (indirect, E parallel to c, extrapolated to 0 K).", "Measured on Cu2ZnSiSe4 (wurtz-stannite, Pmn21): band gap 2.15 eV (indirect, E perpendicular to c, extrapolated to 0 K).", "Measured on Cu2ZnSiSe4 (wurtz-stannite, Pmn21): smallest direct gap 2.35 eV (300 K)."], "structure": {"cell": {"a": 5.521, "c": 11.083}, "sites": [["Cu", "4d", 0, 0.5, 0.25], ["Zn", "2a", 0, 0, 0], ["Si", "2b", 0, 0, 0.5], ["Se", "8i", 0.2367, 0.2367, 0.3748]], "relaxed_in": "r²SCAN", "starting_structure": "a calculated one from the Materials Project"}, "ground_state": {"method": "r²SCAN", "program": "dft", "energy_above_hull_meV_per_atom": 6, "band_gap_eV": 0.8, "magnetic_order": "none"}, "notes_on_the_results": {"notes": ["The gap with spin–orbit coupling is HSE06's, less the 0.04 eV that the coupling takes from the gap in r²SCAN on this structure.", "The remaining notes are on the crystal's structure and ground state.", "Another structure of this formula, one from the Materials Project in space group I-4, lies 6 meV per atom below the crystal."]}, "run_times": {"this_property": ["HSE06 single point with band energies (8 atoms, 5×5×5 k-mesh, bands at 3 k-points): 43 s on 16 vCPUs (AMD EPYC).", "r²SCAN+SOC single point with band energies (8 atoms, 5×5×5 k-mesh, with a search for the band edges over many further k-points): 20 s on 16 vCPUs (AMD EPYC).", "Together these used 17 vCPU-minutes.", "Of these, the runs added for a study of the band edges with spin–orbit coupling (methods run: r²SCAN+SOC) used 5.3 vCPU-minutes.", "A calculation may also rest on runs that weren't added for it."]}}